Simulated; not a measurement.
{"formula": "Ba5Pt2O9", "space_group": "P321", "property": "doping limits", "method": {"name": "r²SCAN supercells of the charged native defects, at one k-point, corrected for their size, and set against HSE06's band edges", "program": "VASP 6.6.1, with our DFT code for the band edges and the permittivity, and pydefect 0.10.1 for the correction", "known_error": "Where two crystals' limits differed by 0.75 eV or more, the one with the lower value had reached the higher measured carrier density in 26 of 26 p-type pairs, mostly against three oxides, and 36 of 47 n-type ones, and in wide gaps the limits can be too hopeful by 0.7 eV or more."}, "notes": ["The limits are from vacancies of Ba, Pt and O; interstitial Ba, Pt and O; the antisites O on Ba, O on Pt, Ba on O, Pt on O, Pt on Ba and Ba on Pt. Of the sites of Ba and O, only three each were calculated. Net charges are in brackets, with any spin. With its electrons paired, each is taken at its usual charges, or, if it has none, at growing charges of both signs, up to one that is too great for it, and beyond 4 only as far as its ions' full charges lead. Unpaired electrons are tried where one of those states has a level for them. A listed state needn't be the defect's stable one anywhere in the gap, and at a high charge may include carriers that the host traps beside it. The supercell has 96 atoms, and its images lie 10.2 Å apart. There, at one mean-value k-point, away from Γ, VASP relaxed 130 defect structures with PBEsol, and then, with r²SCAN, each defect's best at each charge that it held. A relaxation stops, often at its first step in the second functional, once it is predicted to gain under 4 meV more in the first or 8 meV in the second, and that gain is counted. One that runs out of steps may have up to 50 meV left. The size correction (after Kumagai and Oba) uses a static permittivity of 16.1 to 19.2 by axis.", "A limit is the Fermi level at which the first of these native defects costs nothing, and says nothing of whether a dopant dissolves or is shallow.", "The remaining notes are on the crystal's structure and ground state.", "In our tests on compounds of Rh, Ir, Pd, Pt or Au with oxygen or a halogen, the gap in r²SCAN was typically 30 to 50% narrower than HSE06's, which may itself be too wide.", "With spin–orbit coupling a gap in r²SCAN is usually too narrow, so it needn't be nearer the real one than the gap without."], "caution": "The crystal's structure or ground state is in some doubt; see the notes after the results.", "structure": {"cell": {"a": 10.188, "c": 8.926}, "sites": [["Ba", "1a", 0, 0, 0], ["Ba", "2d", "1/3", "2/3", 0.2466], ["Ba", "3e", 0.6339, 0, 0], ["Ba", "3f", 0.6697, 0, 0.5], ["Ba", "6g", 0.0313, 0.3347, 0.7361], ["Pt", "2c", 0, 0, 0.3458], ["Pt", "2d", "1/3", "2/3", 0.5912], ["Pt", "2d", "1/3", "2/3", 0.9001], ["O", "3f", 0.1484, 0, 0.5], ["O", "6g", 0.0069, 0.8329, 0.2215], ["O", "6g", 0.1718, 0.6497, 0.7458], ["O", "6g", 0.1754, 0.4897, 0.0251], ["O", "6g", 0.1764, 0.4938, 0.4664]], "relaxed_in": "r²SCAN", "starting_structure": "a calculated one from the Materials Project"}, "values": {"host_band_gap_eV": 3.67, "p_type_limit_above_valence_band_eV": 0.96, "n_type_limit_below_conduction_band_eV": 1.83, "growth_for_these_limits": "the best for each doping"}, "ground_state": {"method": "r²SCAN", "program": "our DFT code", "energy_above_hull_meV_per_atom": 0, "magnetic_order": "none"}, "notes_on_the_results": {"notes": ["Aligned by the mean electrostatic potential, HSE06's valence-band top lies 0.85 eV below r²SCAN's, and its conduction-band bottom 0.47 eV above r²SCAN's, whose gap is 2.35 eV with the supercell's settings. These values leave out spin–orbit coupling, which narrows the ground state's gap by 0.12 eV. In compounds of Pt, HSE06's gap may err either way, and the limits with it, which we haven't checked. The chemical potentials are bounded by the crystal's competing phases, calculated in our DFT code with r²SCAN at 0 K, and by O₂ at 1000 K and 1 bar, with free energies from CODATA and the NIST-JANAF tables. Any lower form of its own formula is ignored.", "p-type limit: 0.96 eV, counted from the valence-band top into the gap. With the Fermi level there, Pt on Ba (+, spin 1/2) costs nothing. This is in the growth that favours p-type doping most, with chemical potentials, counted from the elements at 0 K, of −4.62 eV for Ba, −0.97 eV for Pt and −1.10 eV for O, in equilibrium with O₂ gas at 1000 K and 1 bar and solid Ba₄PtO₆ from the Materials Project.", "In that growth, with the Fermi level at the valence-band top, the formation energies, in the order in which the donors would pin it, are −0.96 eV for Pt on Ba (+, spin 1/2), −1.23 eV for Pt on Ba (2+), 0.56 eV for the O vacancy (+, spin 1/2), 2.14 eV for interstitial Pt (2+), 2.90 eV for Pt on O (2+), 3.14 eV for interstitial Ba (2+), 4.58 eV for Ba on O (2+), 3.43 eV for Pt on O (+, spin 1/2), 3.68 eV for interstitial Pt (+, spin 1/2) and 5.17 eV for interstitial Ba (+, spin 1/2). Pt on Ba (+, spin 1/2) has 4 O at 2.03 Å and 2 Pt at 3.02 to 3.05 Å, where Ba had 6 O at 2.59 to 2.62 Å and 2 Pt at 3.08 Å (of which 2 O are now 3.09 to 3.14 Å away), and lies 0.6 Å off the site.", "n-type limit: 1.83 eV, counted from the conduction-band bottom into the gap. With the Fermi level there, the Ba vacancy (2−) costs nothing. This is in the growth that favours n-type doping most, with chemical potentials, counted from the elements at 0 K, of −4.22 eV for Ba, −0.17 eV for Pt and −1.50 eV for O, in equilibrium with solid Ba₄PtO₆ from the Materials Project and solid Ba₂PtO₃ (structure by analogy). The limit depends on how stable solid Ba₂PtO₃ really is, for which only a predicted structure was used.", "In that growth, with the Fermi level at the conduction-band bottom, the formation energies, in the order in which the acceptors would pin it, are −3.65 eV for the Ba vacancy (2−), −5.60 eV for the Pt vacancy (4−), −2.45 eV for interstitial O (2−), −3.66 eV for the Pt vacancy (3−, spin 1/2), −6.44 eV for O on Pt (6−), −4.22 eV for O on Ba (4−), −5.12 eV for O on Pt (5−, spin 1/2), −3.05 eV for O on Ba (3−, spin 1/2), −4.05 eV for O on Pt (4−), −1.62 eV for O on Ba (2−), −2.19 eV for O on Pt (3−, spin 1/2), −1.52 eV for Pt on O (4−), −0.24 eV for interstitial O (−, spin 1/2), −0.21 eV for the Ba vacancy (−, spin 1/2), −0.40 eV for Ba on Pt (2−), −0.15 eV for Pt on O (2−), −0.07 eV for Pt on O (3−, spin 1/2), −0.02 eV for O on Pt (2−, spin 1), 0.36 eV for Ba on O (4−), 1.73 eV for Ba on O (3−, spin 1/2), 0.60 eV for O on Ba (−, spin 1/2), 2.89 eV for Ba on O (2−), 1.58 eV for Pt on O (−, spin 1/2), 2.10 eV for Ba on Pt (−, spin 1/2) and 4.77 eV for Ba on O (−, spin 1/2). Where a defect costs more at a greater charge, by these energies it never takes that charge with the Fermi level in the gap. For a lower form of Pt on O (4−) there is only a rough estimate from PBEsol, by which it would pin the Fermi level later. Around the Ba vacancy (2−), its 6 nearest O (at first 2.63 Å away) move about 0.05 Å outwards, and its 2 nearest Pt (at first 3.09 Å away) move about 0.05 Å inwards.", "The O vacancy (2+), interstitial Pt (4+), interstitial Pt (3+), O on Ba (2+), O on Ba (+), O on Pt (2+), O on Pt (+), Ba on O (4+), Ba on O (3+), Pt on O (4+), Pt on O (3+) and O on Pt (−) are left out, since each doesn't hold that charge here, and takes electrons from the valence band or from distant atoms. Whether a defect holds a charge was tested only in PBEsol or r²SCAN, so a state that is left out might be held with the Fermi level between r²SCAN's band edge and HSE06's. One of the runs for each of O on Ba (4−), O on Pt (6−), Pt on O (2−) and Pt on O (4−) gave no usable energy, so a cheaper form may have been missed. A hole or an electron in a wide orbital that is made of a band's own states is taken to move with that band's edge from r²SCAN to HSE06. The formation energies above include that change, which is 0.85 eV for the Ba vacancy (−, spin 1/2).", "The remaining notes are on the crystal's structure and ground state.", "The ground state's band edges weren't searched for again with spin–orbit coupling, so its gap with that may be too wide."]}, "run_times": {"this_property": ["Our DFT code, r²SCAN single point (48 atoms, 18 k-points): 55 s on 4 vCPUs (AMD EPYC).", "Our DFT code, HSE06 single point with band energies (48 atoms, 18 k-points, bands at 1 k-point): 6.2 min on 32 vCPUs (AMD EPYC).", "Our DFT code, r²SCAN single point with band energies (48 atoms, 36 k-points, bands at 4 k-points): 20 s on 16 vCPUs (AMD EPYC).", "Our DFT code, r²SCAN DFPT Γ-point phonons, permittivity and Born charges with their ground state (48 atoms, 3×3×3 k-mesh, further k-points of its own for the field's response): 7.3 min on 16 vCPUs (AMD EPYC).", "pydefect, finite-size charge corrections, 159 runs: 2 to 4 s each on 4 vCPUs (AMD EPYC), summing to 7.0 min.", "Its runs, timed or not, include those on the perfect crystal, and any on an element, but not those behind its hull of competing phases."]}}